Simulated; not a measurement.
{"material": "amorphous Ni₅₀B₃₃Mo₁₇", "nominal_atomic_percent": {"B": 33.0, "Mo": 17.0, "Ni": 50.0}, "how_its_cells_were_made": "The learned potential PET-MAD-S 1.6 cooled 6 melts of about 100 atoms (starting temperature 3000 to 3500 K) at 81 to 96 K/ps, with its pressure corrected to DFT's, to 45% of their starting temperature, and then to 300 K in a few ps. VASP, in r²SCAN at one k-point, without spin, then relaxed each glass's atoms and volume at 0 K. So fast a quench leaves more disorder than a real glass has, and the composition may really crystallise or unmix.", "cell": "Number 3 of 6. One cell's values scatter about the glass's.", "atoms_in_the_cell": {"B": 32, "Mo": 17, "Ni": 49}, "structure": {"method": "A learned potential's quench, relaxed in r²SCAN by VASP.", "cubic_cell_side_angstrom": 9.885, "positions_angstrom": {"B": [[5.73, 2.68, 6.68], [0.21, 5.35, 1.21], [0.14, 2.25, 2.53], [3.6, 3.9, 4.25], [6.97, 5.35, 5.63], [4.32, 3.53, 7.74], [2.9, 5.27, 0.86], [6.83, 1.35, 7.35], [7.68, 7.36, 0.98], [8.13, 7.91, 9.05], [8.78, 5.71, 6.05], [7.59, 3.83, 2.45], [0.9, 6.51, 8.21], [3.21, 0.49, 7.4], [8.05, 1.54, 0.29], [0.35, 9.34, 1.78], [9.88, 9.6, 7.72], [6.03, 9.8, 8.36], [4.82, 7.06, 5.37], [8.18, 4.25, 8.73], [5.09, 5.03, 8.41], [1.12, 2.98, 6.56], [4.57, 0.49, 4.37], [7.85, 9.12, 4.95], [3.33, 6.53, 6.29], [7.33, 9.68, 3.25], [9.64, 2.23, 5.76], [2.75, 0.62, 4.2], [1.57, 2.3, 9.76], [1.5, 4.97, 4.17], [4.43, 7.51, 3.65], [4.67, 8.95, 0.96]], "Mo": [[4.97, 4.85, 6.15], [9.45, 0.39, 3.8], [9.6, 2.31, 8.24], [1.31, 0.61, 6.14], [3.51, 1.2, 0.67], [2.86, 5.44, 8.17], [5.94, 3.44, 4.07], [6.6, 1.23, 4.96], [3.82, 2.06, 5.72], [6.5, 5.15, 0.35], [7.75, 3.46, 6.55], [1.49, 8.36, 3.62], [2.32, 8.86, 0.8], [4.16, 3.66, 0.06], [7.02, 5.98, 7.78], [3.25, 8.71, 5.52], [1.56, 2.59, 4.25]], "Ni": [[8.01, 4.97, 4.11], [1.7, 0.5, 8.77], [5.14, 9.83, 6.61], [1.1, 4.25, 9.6], [9.74, 8.49, 5.57], [7.69, 7.15, 5.37], [0.06, 1.21, 0.79], [0.04, 4.21, 2.82], [5.69, 0.6, 2.6], [9.84, 7.43, 1.71], [4.79, 1.64, 8.25], [4.09, 9.16, 8.81], [9.01, 6.1, 9.59], [1.77, 0.83, 2.45], [6.26, 8.12, 9.51], [6.04, 0.69, 0.29], [1.91, 8.22, 7.78], [3.58, 7.06, 1.97], [0.07, 8.65, 9.46], [4.41, 6.52, 9.78], [7.06, 8.53, 7.16], [8.22, 5.73, 1.99], [1.7, 5.84, 2.42], [1.34, 6.52, 6.11], [4.2, 4.68, 2.43], [5.83, 8.69, 4.5], [8.04, 0.2, 8.75], [2.48, 4.35, 5.94], [9.22, 7.36, 7.47], [1.62, 6.63, 0.13], [5.9, 2.93, 1.61], [2.02, 3.22, 1.66], [3.77, 9.25, 2.87], [8.73, 3.55, 0.71], [3.84, 2.19, 3.05], [9.8, 4.88, 7.63], [0.11, 4.29, 5.39], [2.46, 2.68, 7.98], [8.58, 0.64, 6.39], [8.58, 2.71, 4.15], [0.0, 6.42, 4.1], [7.84, 1.7, 2.21], [8.08, 7.87, 3.22], [5.89, 6.14, 3.92], [3.27, 6.01, 4.33], [4.83, 7.27, 7.41], [8.16, 9.33, 1.29], [6.93, 2.68, 9.01], [5.93, 7.81, 2.01]]}}, "density": {"method": "The volume that VASP's r²SCAN gave after the learned potential's quench.", "known_error": "Against 31 measured amorphous metals it was 3% high on average, and its root-mean-square error in a change was 9%.", "g_per_cm3": 8.34}, "resistivity": {"method": "Calculated by the Kubo–Greenwood formula, in r²SCAN without spin, by our plane-wave PAW DFT code, at 500 eV on a shifted 3×3×3 mesh. The formula's delta function is broadened to a half-width of 0.1 eV at 1/e of its height. The conductivity is averaged over the axes. The structure is VASP's relaxed one, with no thermal motion, so the temperature enters only by the Fermi function. Spin–orbit coupling, localisation beyond the cell, and a real sample's impurities, voids and surfaces are left out.", "known_error": "It narrowly missed our bar on 93 measured amorphous metals with under 40% of Mn, Fe and Co. It was about 10% low on average, and the root-mean-square error of the logarithm was 26% (32% among films), against 53% for one constant. By a split made afterwards, the 71 that are based on transition metals give 21% against 28%, with 83% of clearly different pairs in the right order, where our bar is 85%. All ten that measure over 300 µΩ cm came out at 0.4 to 0.7 of that. Only one of the 93 held nitrogen, and none was a boride or phosphide of an early transition metal.", "at_300_k_microohm_cm": 166.0, "at_other_broadenings_microohm_cm": {"0.05 eV": 172.0, "0.2 eV": 163.0, "0.4 eV": 153.0}, "notes_on_the_results": {"cautions": ["Among the checked alloys that were calculated at 100 to 200 µΩ cm, one constant did as well as this method (22%), so a small difference from another such alloy may not be real."]}}, "density_of_states": {"method": "Our sums over the same levels, in r²SCAN without spin, by our plane-wave PAW DFT code, each broadened by exp(−x²/s²) with s = 0.15 eV, and counting both spins.", "known_error": "It wasn't checked against measurements. A measured Sommerfeld coefficient is larger than the bare one, by the electrons' coupling to vibrations and spins.", "at_the_fermi_level_per_ev_and_atom": 0.56}, "run_times": ["r²SCAN ground state and Kubo–Greenwood sums in our DFT code (98 atoms): 115 s on 16 vCPUs (AMD EPYC)."]}